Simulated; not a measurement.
{"series": "ZrO2 with 1 X on cation sites and 1 W on cation sites, in a cell of 32 formula units, stress-free", "what_changes": "the element X", "about": "These values are gathered from the members' own records, and the series may have further members that aren't given here. A pair of members is compared in the methods that have both. The methods disagree on it if two put it in opposite orders, each by more than any stated margin, and it's otherwise too close to tell if one is within that margin. Signs are counted likewise. A percentage is null where the mean size is within the margin. Agreement between methods doesn't show that they're right.", "quantities": [{"quantity": "the monoclinic (P2₁/c) phase's energy over the polar phase's, in meV per formula unit", "methods_and_checks": ["DFT, from structures that the learned potential PET-MAD proposed. Each semilocal functional has its own relaxations, and any other method is a single point on those of r²SCAN+rVV10. The nearest checks against measurements follow, for r²SCAN+rVV10. The tetragonal phase's energy over the monoclinic's at 0 K, against the heats of that change in hot HfO2 and ZrO2: 28% too high on 2 values (mark 30%); the change is 98% off. This missed our marks. Whether the dopants with which one lab found a high remanent polarisation (Y, La, Sr, Ba, Nd, Sm and Er) favour polar over monoclinic HfO2, at 6.25%, more than those with a low one (Al, Ga, In, Mg, Co and Ni): 42 of 42 pairs go the right way. This met our marks. The order within either group wasn't tested. Which way HfO2's phases move with more Y, Sr, Ba, Mg or Ce, against experiment: 5 of 6 go the right way. This met our marks. The wrong one is Mg's."], "members": [{"member": "Mg", "r²SCAN+rVV10": -32.9, "r²SCAN": -48.2, "PBEsol": -50.5, "LDA": -38.0, "HSE06": -59.4}, {"member": "Ca", "r²SCAN+rVV10": -29.4, "r²SCAN": -44.2, "PBEsol": -47.4, "LDA": -35.2, "HSE06": -54.8}, {"member": "Sr", "r²SCAN+rVV10": -25.7, "r²SCAN": -39.6, "PBEsol": -43.6, "LDA": -31.7, "HSE06": -49.9}, {"member": "Ba", "r²SCAN+rVV10": -23.4, "r²SCAN": -35.7, "PBEsol": -40.1, "LDA": -29.6, "HSE06": -44.5}, {"member": "Zn", "r²SCAN+rVV10": -31.3, "r²SCAN": -46.3, "PBEsol": -48.9, "LDA": -36.5, "HSE06": -57.2}], "agreement": {"margin": 2.0, "all methods": {"on_each_member's_sign": {"agree": 5, "disagree": 0}, "on_each_pair's_order": {"agree": 8, "disagree": 0, "too_close_to_tell": 2}}, "r²SCAN against r²SCAN+rVV10": {"on_each_member's_sign": {"agree": 5, "disagree": 0}, "on_each_pair's_order": {"agree": 8, "disagree": 0, "too_close_to_tell": 2}, "mean_difference": -14.3, "mean_absolute_difference_as_percent_of_the_mean_size": 50.0, "mean_absolute_difference_in_changes_between_members_as_percent_of_their_mean_size": 28.9}, "PBEsol against r²SCAN+rVV10": {"on_each_member's_sign": {"agree": 5, "disagree": 0}, "on_each_pair's_order": {"agree": 8, "disagree": 0, "too_close_to_tell": 2}, "mean_difference": -17.6, "mean_absolute_difference_as_percent_of_the_mean_size": 61.5, "mean_absolute_difference_in_changes_between_members_as_percent_of_their_mean_size": 11.8}, "LDA against r²SCAN+rVV10": {"on_each_member's_sign": {"agree": 5, "disagree": 0}, "on_each_pair's_order": {"agree": 8, "disagree": 0, "too_close_to_tell": 2}, "mean_difference": -5.66, "mean_absolute_difference_as_percent_of_the_mean_size": 19.8, "mean_absolute_difference_in_changes_between_members_as_percent_of_their_mean_size": 12.2}, "HSE06 against r²SCAN+rVV10": {"on_each_member's_sign": {"agree": 5, "disagree": 0}, "on_each_pair's_order": {"agree": 8, "disagree": 0, "too_close_to_tell": 2}, "mean_difference": -24.6, "mean_absolute_difference_as_percent_of_the_mean_size": 86.3, "mean_absolute_difference_in_changes_between_members_as_percent_of_their_mean_size": 50.8}}}, {"quantity": "the tetragonal (P4₂/nmc) phase's energy over the polar phase's, in meV per formula unit", "methods_and_checks": ["DFT, from structures that the learned potential PET-MAD proposed. Each semilocal functional has its own relaxations, and any other method is a single point on those of r²SCAN+rVV10. The nearest checks against measurements follow, for r²SCAN+rVV10. The tetragonal phase's energy over the monoclinic's at 0 K, against the heats of that change in hot HfO2 and ZrO2: 28% too high on 2 values (mark 30%); the change is 98% off. This missed our marks. Whether the dopants with which one lab found a high remanent polarisation (Y, La, Sr, Ba, Nd, Sm and Er) favour polar over monoclinic HfO2, at 6.25%, more than those with a low one (Al, Ga, In, Mg, Co and Ni): 42 of 42 pairs go the right way. This met our marks. The order within either group wasn't tested. Which way HfO2's phases move with more Y, Sr, Ba, Mg or Ce, against experiment: 5 of 6 go the right way. This met our marks. The wrong one is Mg's."], "members": [{"member": "Mg", "r²SCAN+rVV10": 15.9, "r²SCAN": 16.1, "PBEsol": 17.3, "LDA": 5.9, "HSE06": 16.2}, {"member": "Ca", "r²SCAN+rVV10": 12.0, "r²SCAN": 14.0, "PBEsol": 13.6, "LDA": -0.4, "HSE06": 15.6}, {"member": "Sr", "r²SCAN+rVV10": 8.3, "r²SCAN": 9.9, "PBEsol": 10.6, "LDA": -2.5, "HSE06": 11.2}, {"member": "Ba", "r²SCAN+rVV10": 8.3, "r²SCAN": 8.6, "PBEsol": 10.4, "LDA": 1.1, "HSE06": 9.6}, {"member": "Zn", "r²SCAN+rVV10": 11.6, "r²SCAN": 11.7, "PBEsol": 13.1, "LDA": 2.6, "HSE06": 12.6}], "agreement": {"margin": 2.0, "all methods": {"on_each_member's_sign": {"agree": 2, "disagree": 1, "too_close_to_tell": 2}, "on_each_pair's_order": {"agree": 4, "disagree": 1, "too_close_to_tell": 5}}, "r²SCAN against r²SCAN+rVV10": {"on_each_member's_sign": {"agree": 5, "disagree": 0}, "on_each_pair's_order": {"agree": 7, "disagree": 0, "too_close_to_tell": 3}, "mean_difference": 0.84, "mean_absolute_difference_as_percent_of_the_mean_size": 7.5, "mean_absolute_difference_in_changes_between_members_as_percent_of_their_mean_size": 27.5}, "PBEsol against r²SCAN+rVV10": {"on_each_member's_sign": {"agree": 5, "disagree": 0}, "on_each_pair's_order": {"agree": 8, "disagree": 0, "too_close_to_tell": 2}, "mean_difference": 1.78, "mean_absolute_difference_as_percent_of_the_mean_size": 15.9, "mean_absolute_difference_in_changes_between_members_as_percent_of_their_mean_size": 12.7}, "LDA against r²SCAN+rVV10": {"on_each_member's_sign": {"agree": 2, "disagree": 1, "too_close_to_tell": 2}, "on_each_pair's_order": {"agree": 6, "disagree": 0, "too_close_to_tell": 4}, "mean_difference": -9.88, "mean_absolute_difference_as_percent_of_the_mean_size": 88.1, "mean_absolute_difference_in_changes_between_members_as_percent_of_their_mean_size": 64.6}, "HSE06 against r²SCAN+rVV10": {"on_each_member's_sign": {"agree": 5, "disagree": 0}, "on_each_pair's_order": {"agree": 6, "disagree": 0, "too_close_to_tell": 4}, "mean_difference": 1.82, "mean_absolute_difference_as_percent_of_the_mean_size": 16.2, "mean_absolute_difference_in_changes_between_members_as_percent_of_their_mean_size": 45.0}}}, {"quantity": "the polar phase's gap, in eV", "methods_and_checks": ["DFT, from structures that the learned potential PET-MAD proposed. Each semilocal functional has its own relaxations, and any other method is a single point on those of r²SCAN+rVV10. The gap counts a defect's level. The nearest checks against measurements follow. The HSE06 gap, against a film of Hf0.5Zr0.5O2: 6% too high on 1 value (mark 10%). This met our marks."], "members": [{"member": "Mg", "r²SCAN+rVV10": 2.85, "r²SCAN": 2.89, "PBEsol": 2.5, "LDA": 2.46, "HSE06": 3.88}, {"member": "Ca", "r²SCAN+rVV10": 2.89, "r²SCAN": 2.93, "PBEsol": 2.53, "LDA": 2.49, "HSE06": 3.93}, {"member": "Sr", "r²SCAN+rVV10": 2.89, "r²SCAN": 2.94, "PBEsol": 2.53, "LDA": 2.48, "HSE06": 3.93}, {"member": "Ba", "r²SCAN+rVV10": 2.72, "r²SCAN": 2.82, "PBEsol": 2.38, "LDA": 2.27, "HSE06": 3.75}, {"member": "Zn", "r²SCAN+rVV10": 2.86, "r²SCAN": 2.9, "PBEsol": 2.51, "LDA": 2.46, "HSE06": 3.91}], "agreement": {"margin": 0.03, "all methods": {"on_each_member's_sign": {"agree": 5, "disagree": 0}, "on_each_pair's_order": {"agree": 4, "disagree": 0, "too_close_to_tell": 6}}, "r²SCAN against r²SCAN+rVV10": {"on_each_member's_sign": {"agree": 5, "disagree": 0}, "on_each_pair's_order": {"agree": 6, "disagree": 0, "too_close_to_tell": 4}, "mean_difference": 0.054, "mean_absolute_difference_as_percent_of_the_mean_size": 1.9, "mean_absolute_difference_in_changes_between_members_as_percent_of_their_mean_size": 34.2}, "PBEsol against r²SCAN+rVV10": {"on_each_member's_sign": {"agree": 5, "disagree": 0}, "on_each_pair's_order": {"agree": 4, "disagree": 0, "too_close_to_tell": 6}, "mean_difference": -0.352, "mean_absolute_difference_as_percent_of_the_mean_size": 12.4, "mean_absolute_difference_in_changes_between_members_as_percent_of_their_mean_size": 13.2}, "LDA against r²SCAN+rVV10": {"on_each_member's_sign": {"agree": 5, "disagree": 0}, "on_each_pair's_order": {"agree": 4, "disagree": 0, "too_close_to_tell": 6}, "mean_difference": -0.41, "mean_absolute_difference_as_percent_of_the_mean_size": 14.4, "mean_absolute_difference_in_changes_between_members_as_percent_of_their_mean_size": 34.2}, "HSE06 against r²SCAN+rVV10": {"on_each_member's_sign": {"agree": 5, "disagree": 0}, "on_each_pair's_order": {"agree": 6, "disagree": 0, "too_close_to_tell": 4}, "mean_difference": 1.04, "mean_absolute_difference_as_percent_of_the_mean_size": 36.5, "mean_absolute_difference_in_changes_between_members_as_percent_of_their_mean_size": 13.2}}}, {"quantity": "the barrier to uniform reversal by the tetragonal structure, in meV per formula unit", "methods_and_checks": ["DFT, from structures that the learned potential PET-MAD proposed. Each semilocal functional has its own relaxations, and any other method is a single point on those of r²SCAN+rVV10. A barrier is its top over the starting state, so it leaves out the larger climb from any lower structure on the way. Barriers have no measured values. The nearest checks against measurements follow, for r²SCAN+rVV10. The steepest slope of a uniform reversal's energy against its polarisation, on the route where it's least, against the coercive fields along c of (111) HfO2 films with Ce, Y or Zr: 7.7 times as large on 5 values (mark 50%). This missed our marks. Films switch by nuclei and moving walls."], "members": [{"member": "Mg", "r²SCAN+rVV10": 36.0, "r²SCAN": 32.9, "PBEsol": 35.8, "LDA": 34.2, "HSE06": 33.9}, {"member": "Ca", "r²SCAN+rVV10": 34.7, "r²SCAN": 33.0, "PBEsol": 31.5, "LDA": 32.0, "HSE06": 32.3}, {"member": "Sr", "r²SCAN+rVV10": 30.4, "r²SCAN": 27.0, "PBEsol": 31.4, "LDA": 29.7, "HSE06": 27.2}, {"member": "Ba", "r²SCAN+rVV10": 29.6, "r²SCAN": 25.7, "PBEsol": 31.0, "LDA": 31.2, "HSE06": 25.6}, {"member": "Zn", "r²SCAN+rVV10": 34.6, "r²SCAN": 32.7, "PBEsol": 34.9, "LDA": 31.5, "HSE06": 32.2}], "agreement": {"margin": 2.0, "all methods": {"on_each_member's_sign": {"agree": 5, "disagree": 0}, "on_each_pair's_order": {"agree": 2, "disagree": 0, "too_close_to_tell": 8}}, "r²SCAN against r²SCAN+rVV10": {"on_each_member's_sign": {"agree": 5, "disagree": 0}, "on_each_pair's_order": {"agree": 6, "disagree": 0, "too_close_to_tell": 4}, "mean_difference": -2.8, "mean_absolute_difference_as_percent_of_the_mean_size": 8.5, "mean_absolute_difference_in_changes_between_members_as_percent_of_their_mean_size": 34.5}, "PBEsol against r²SCAN+rVV10": {"on_each_member's_sign": {"agree": 5, "disagree": 0}, "on_each_pair's_order": {"agree": 4, "disagree": 0, "too_close_to_tell": 6}, "mean_difference": -0.14, "mean_absolute_difference_as_percent_of_the_mean_size": 3.7, "mean_absolute_difference_in_changes_between_members_as_percent_of_their_mean_size": 60.8}, "LDA against r²SCAN+rVV10": {"on_each_member's_sign": {"agree": 5, "disagree": 0}, "on_each_pair's_order": {"agree": 3, "disagree": 0, "too_close_to_tell": 7}, "mean_difference": -1.34, "mean_absolute_difference_as_percent_of_the_mean_size": 6.0, "mean_absolute_difference_in_changes_between_members_as_percent_of_their_mean_size": 66.7}, "HSE06 against r²SCAN+rVV10": {"on_each_member's_sign": {"agree": 5, "disagree": 0}, "on_each_pair's_order": {"agree": 6, "disagree": 0, "too_close_to_tell": 4}, "mean_difference": -2.82, "mean_absolute_difference_as_percent_of_the_mean_size": 8.5, "mean_absolute_difference_in_changes_between_members_as_percent_of_their_mean_size": 26.9}}}, {"quantity": "the barrier to uniform reversal across the cation planes, in meV per formula unit", "methods_and_checks": ["DFT, from structures that the learned potential PET-MAD proposed. Each semilocal functional has its own relaxations, and any other method is a single point on those of r²SCAN+rVV10. A barrier is its top over the starting state, so it leaves out the larger climb from any lower structure on the way. Barriers have no measured values. The nearest checks against measurements follow, for r²SCAN+rVV10. The steepest slope of a uniform reversal's energy against its polarisation, on the route where it's least, against the coercive fields along c of (111) HfO2 films with Ce, Y or Zr: 7.7 times as large on 5 values (mark 50%). This missed our marks. Films switch by nuclei and moving walls."], "members": [{"member": "Mg", "r²SCAN+rVV10": 128.3, "r²SCAN": 141.0, "PBEsol": 133.5, "LDA": 129.8, "HSE06": 161.3}, {"member": "Ca", "r²SCAN+rVV10": 129.3, "r²SCAN": 141.8, "PBEsol": 133.6, "LDA": 130.5, "HSE06": 162.0}, {"member": "Sr", "r²SCAN+rVV10": 126.0, "r²SCAN": 138.5, "PBEsol": 129.8, "LDA": 126.9, "HSE06": 158.2}, {"member": "Ba", "r²SCAN+rVV10": 118.7, "r²SCAN": 132.0, "PBEsol": 121.4, "LDA": 118.7, "HSE06": 149.4}, {"member": "Zn", "r²SCAN+rVV10": 126.2, "r²SCAN": 139.2, "PBEsol": 131.4, "LDA": 127.7, "HSE06": 159.8}], "agreement": {"margin": 2.0, "all methods": {"on_each_member's_sign": {"agree": 5, "disagree": 0}, "on_each_pair's_order": {"agree": 7, "disagree": 0, "too_close_to_tell": 3}}, "r²SCAN against r²SCAN+rVV10": {"on_each_member's_sign": {"agree": 5, "disagree": 0}, "on_each_pair's_order": {"agree": 7, "disagree": 0, "too_close_to_tell": 3}, "mean_difference": 12.8, "mean_absolute_difference_as_percent_of_the_mean_size": 10.2, "mean_absolute_difference_in_changes_between_members_as_percent_of_their_mean_size": 8.9}, "PBEsol against r²SCAN+rVV10": {"on_each_member's_sign": {"agree": 5, "disagree": 0}, "on_each_pair's_order": {"agree": 8, "disagree": 0, "too_close_to_tell": 2}, "mean_difference": 4.24, "mean_absolute_difference_as_percent_of_the_mean_size": 3.4, "mean_absolute_difference_in_changes_between_members_as_percent_of_their_mean_size": 27.2}, "LDA against r²SCAN+rVV10": {"on_each_member's_sign": {"agree": 5, "disagree": 0}, "on_each_pair's_order": {"agree": 8, "disagree": 0, "too_close_to_tell": 2}, "mean_difference": 1.02, "mean_absolute_difference_as_percent_of_the_mean_size": 0.8, "mean_absolute_difference_in_changes_between_members_as_percent_of_their_mean_size": 15.3}, "HSE06 against r²SCAN+rVV10": {"on_each_member's_sign": {"agree": 5, "disagree": 0}, "on_each_pair's_order": {"agree": 7, "disagree": 0, "too_close_to_tell": 3}, "mean_difference": 32.4, "mean_absolute_difference_as_percent_of_the_mean_size": 25.8, "mean_absolute_difference_in_changes_between_members_as_percent_of_their_mean_size": 28.1}}}, {"quantity": "the barrier on the lowest free path found, in meV per formula unit", "methods_and_checks": ["DFT, from structures that the learned potential PET-MAD proposed. Each semilocal functional has its own relaxations, and any other method is a single point on those of r²SCAN+rVV10. A barrier is its top over the starting state, so it leaves out the larger climb from any lower structure on the way. On a free path the rows of atoms needn't reverse in step, so its barrier depends on the cell's size. The main method is r²SCAN+rVV10. The other methods have only the saddle that is highest in the main one. Barriers have no measured values. The nearest checks against measurements follow, for r²SCAN+rVV10. The steepest slope of a uniform reversal's energy against its polarisation, on the route where it's least, against the coercive fields along c of (111) HfO2 films with Ce, Y or Zr: 7.7 times as large on 5 values (mark 50%). This missed our marks. Films switch by nuclei and moving walls."], "members": [{"member": "Mg", "r²SCAN+rVV10": 22.2, "r²SCAN": 19.6, "PBEsol": 23.4, "LDA": 22.0, "HSE06": 17.8}, {"member": "Ca", "r²SCAN+rVV10": 20.2, "r²SCAN": 16.6, "PBEsol": 21.1, "LDA": 20.1, "HSE06": 14.7}, {"member": "Sr", "note": "Its own record lists a doubt. On the free path HSE06 has only a point at the r²SCAN+rVV10 top, and is much lower there. Its own top may lie elsewhere on that path and be higher.", "r²SCAN+rVV10": 16.6, "r²SCAN": 13.0, "PBEsol": 17.8, "LDA": 17.4, "HSE06": 11.5}, {"member": "Ba", "note": "Its own record lists a doubt. On the free path HSE06 has only a point at the r²SCAN+rVV10 top, and is much lower there. Its own top may lie elsewhere on that path and be higher.", "r²SCAN+rVV10": 14.7, "r²SCAN": 10.9, "PBEsol": 16.1, "LDA": 18.1, "HSE06": 9.5}, {"member": "Zn", "r²SCAN+rVV10": 18.5, "r²SCAN": 15.6, "PBEsol": 19.8, "LDA": 20.1, "HSE06": 14.3}], "agreement": {"margin": 2.0, "all methods": {"on_each_member's_sign": {"agree": 5, "disagree": 0}, "on_each_pair's_order": {"agree": 3, "disagree": 0, "too_close_to_tell": 7}}, "r²SCAN against r²SCAN+rVV10": {"on_each_member's_sign": {"agree": 5, "disagree": 0}, "on_each_pair's_order": {"agree": 6, "disagree": 0, "too_close_to_tell": 4}, "mean_difference": -3.3, "mean_absolute_difference_as_percent_of_the_mean_size": 17.9, "mean_absolute_difference_in_changes_between_members_as_percent_of_their_mean_size": 16.7}, "PBEsol against r²SCAN+rVV10": {"on_each_member's_sign": {"agree": 5, "disagree": 0}, "on_each_pair's_order": {"agree": 6, "disagree": 0, "too_close_to_tell": 4}, "mean_difference": 1.2, "mean_absolute_difference_as_percent_of_the_mean_size": 6.5, "mean_absolute_difference_in_changes_between_members_as_percent_of_their_mean_size": 5.9}, "LDA against r²SCAN+rVV10": {"on_each_member's_sign": {"agree": 5, "disagree": 0}, "on_each_pair's_order": {"agree": 3, "disagree": 0, "too_close_to_tell": 7}, "mean_difference": 1.1, "mean_absolute_difference_as_percent_of_the_mean_size": 6.6, "mean_absolute_difference_in_changes_between_members_as_percent_of_their_mean_size": 47.8}, "HSE06 against r²SCAN+rVV10": {"on_each_member's_sign": {"agree": 5, "disagree": 0}, "on_each_pair's_order": {"agree": 6, "disagree": 0, "too_close_to_tell": 4}, "mean_difference": -4.88, "mean_absolute_difference_as_percent_of_the_mean_size": 26.5, "mean_absolute_difference_in_changes_between_members_as_percent_of_their_mean_size": 18.3}}}, {"quantity": "the polarisation that reverses by the tetragonal structure, in μC/cm²", "methods_and_checks": ["DFT, from structures that the learned potential PET-MAD proposed. Each semilocal functional has its own relaxations, and any other method is a single point on those of r²SCAN+rVV10. The nearest checks against measurements follow, for r²SCAN+rVV10. The polarisation by the tetragonal route, against spontaneous ones inferred from Y-doped HfO2 films: 12% off on 3 values (mark 20%). This met our marks. That polarisation, against √3 times the remanent one of (111) HfO2 films with Ce, Y or Zr: 2.1 times as large on 5 values (mark 20%); the changes are 46% off; 2 of 2 go the right way. This missed our marks. A remanent value counts only the part of a film that is polar and switches."], "members": [{"member": "Mg", "r²SCAN+rVV10": 52.9, "r²SCAN": 50.2, "PBEsol": 53.6, "LDA": 55.9}, {"member": "Ca", "r²SCAN+rVV10": 52.9, "r²SCAN": 50.2, "PBEsol": 53.6, "LDA": 56.0}, {"member": "Sr", "r²SCAN+rVV10": 52.4, "r²SCAN": 49.4, "PBEsol": 53.1, "LDA": 55.6}, {"member": "Ba", "r²SCAN+rVV10": 52.1, "r²SCAN": 47.1, "PBEsol": 52.6, "LDA": 55.5}, {"member": "Zn", "r²SCAN+rVV10": 52.8, "r²SCAN": 50.0, "PBEsol": 53.4, "LDA": 55.8}], "agreement": {"margin": 0.3, "all methods": {"on_each_member's_sign": {"agree": 5, "disagree": 0}, "on_each_pair's_order": {"agree": 3, "disagree": 0, "too_close_to_tell": 7}}, "r²SCAN against r²SCAN+rVV10": {"on_each_member's_sign": {"agree": 5, "disagree": 0}, "on_each_pair's_order": {"agree": 6, "disagree": 0, "too_close_to_tell": 4}, "mean_difference": -3.24, "mean_absolute_difference_as_percent_of_the_mean_size": 6.2, "mean_absolute_difference_in_changes_between_members_as_percent_of_their_mean_size": 233.3}, "PBEsol against r²SCAN+rVV10": {"on_each_member's_sign": {"agree": 5, "disagree": 0}, "on_each_pair's_order": {"agree": 5, "disagree": 0, "too_close_to_tell": 5}, "mean_difference": 0.64, "mean_absolute_difference_as_percent_of_the_mean_size": 1.2, "mean_absolute_difference_in_changes_between_members_as_percent_of_their_mean_size": 23.8}, "LDA against r²SCAN+rVV10": {"on_each_member's_sign": {"agree": 5, "disagree": 0}, "on_each_pair's_order": {"agree": 3, "disagree": 0, "too_close_to_tell": 7}, "mean_difference": 3.14, "mean_absolute_difference_as_percent_of_the_mean_size": 6.0, "mean_absolute_difference_in_changes_between_members_as_percent_of_their_mean_size": 47.6}}}, {"quantity": "the polarisation that reverses across the cation planes, in μC/cm²", "methods_and_checks": ["DFT, from structures that the learned potential PET-MAD proposed. Each semilocal functional has its own relaxations, and any other method is a single point on those of r²SCAN+rVV10. The nearest checks against measurements follow, for r²SCAN+rVV10. The polarisation by the tetragonal route, against spontaneous ones inferred from Y-doped HfO2 films: 12% off on 3 values (mark 20%). This met our marks. That polarisation, against √3 times the remanent one of (111) HfO2 films with Ce, Y or Zr: 2.1 times as large on 5 values (mark 20%); the changes are 46% off; 2 of 2 go the right way. This missed our marks. A remanent value counts only the part of a film that is polar and switches."], "members": [{"member": "Mg", "r²SCAN+rVV10": 67.9, "r²SCAN": 69.9, "PBEsol": 67.7, "LDA": 67.2}, {"member": "Ca", "r²SCAN+rVV10": 67.2, "r²SCAN": 69.2, "PBEsol": 67.1, "LDA": 66.6}, {"member": "Sr", "r²SCAN+rVV10": 67.1, "r²SCAN": 69.5, "PBEsol": 67.0, "LDA": 66.5}, {"member": "Ba", "r²SCAN+rVV10": 66.8, "r²SCAN": 71.9, "PBEsol": 66.8, "LDA": 66.0}, {"member": "Zn", "r²SCAN+rVV10": 67.9, "r²SCAN": 70.1, "PBEsol": 67.8, "LDA": 67.3}], "agreement": {"margin": 0.3, "all methods": {"on_each_member's_sign": {"agree": 5, "disagree": 0}, "on_each_pair's_order": {"agree": 4, "disagree": 4, "too_close_to_tell": 2}}, "r²SCAN against r²SCAN+rVV10": {"on_each_member's_sign": {"agree": 5, "disagree": 0}, "on_each_pair's_order": {"agree": 4, "disagree": 3, "too_close_to_tell": 3}, "mean_difference": 2.74, "mean_absolute_difference_as_percent_of_the_mean_size": 4.1, "mean_absolute_difference_in_changes_between_members_as_percent_of_their_mean_size": 220.0}, "PBEsol against r²SCAN+rVV10": {"on_each_member's_sign": {"agree": 5, "disagree": 0}, "on_each_pair's_order": {"agree": 6, "disagree": 0, "too_close_to_tell": 4}, "mean_difference": -0.1, "mean_absolute_difference_as_percent_of_the_mean_size": 0.1, "mean_absolute_difference_in_changes_between_members_as_percent_of_their_mean_size": 13.3}, "LDA against r²SCAN+rVV10": {"on_each_member's_sign": {"agree": 5, "disagree": 0}, "on_each_pair's_order": {"agree": 7, "disagree": 0, "too_close_to_tell": 3}, "mean_difference": -0.66, "mean_absolute_difference_as_percent_of_the_mean_size": 1.0, "mean_absolute_difference_in_changes_between_members_as_percent_of_their_mean_size": 16.7}}}]}